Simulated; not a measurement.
{"formula": "HfZrGe2Sb2", "space_group": "P4mm", "property": "Mössbauer parameters", "of": {"nucleus": "121Sb"}, "method": {"name": "r²SCAN", "program": "dft", "known_error": "In our tests its isomer shifts missed 16 measured ones by 0.5 mm/s on average, and its quadrupole couplings missed 83 measured ones of various elements, three of them Sb's, by 10% in the median."}, "notes": ["The parameters are for atoms at rest. Velocities are for the γ ray of 37.13 keV. The coupling is eQVzz, for the ground level's tabulated quadrupole moment Q of −543 mb (Stone, IAEA, INDC(NDS)-0833, 2021). A site's number counts its element's sites in the structure's order.", "The isomer shift is against InSb, from the density at the nucleus by a straight line that is fitted to the measured shifts of 16 sites. In our tests that line put InSb itself at +0.47 mm/s, and not at zero. How well it ranks similar crystals hasn't been tested.", "Spin–orbit coupling is left out, which can move the gradients at and beside Hf and Sb. In our tests it moved some heavy elements' by next to nothing, and Bi's in Bi₂Se₃ by over half."], "structure": {"cell": {"a": 3.811, "c": 8.649}, "sites": [["Hf", "1a", 0, 0, 0], ["Zr", "1b", 0.5, 0.5, 0.4979], ["Ge", "2c", 0.5, 0, 0.2473], ["Sb", "1a", 0, 0, 0.639], ["Sb", "1b", 0.5, 0.5, 0.8621]], "relaxed_in": "r²SCAN", "starting_structure": "a calculated one from the Open Quantum Materials Database"}, "values": {"sites": {"Sb1": {"isomer_shift_mm_per_s": 0.38, "quadrupole_coupling_mm_per_s": -2.92, "Vzz_1e21_V_per_m2": 6.66, "asymmetry": 0, "Vzz_axis": "along c (towards a neighbouring Hf)"}, "Sb2": {"isomer_shift_mm_per_s": 0.45, "quadrupole_coupling_mm_per_s": -3.37, "Vzz_1e21_V_per_m2": 7.68, "asymmetry": 0, "Vzz_axis": "along c (towards a neighbouring Zr)"}}, "mean_isomer_shift_mm_per_s": 0.42}, "ground_state": {"method": "r²SCAN", "program": "dft", "energy_above_hull_meV_per_atom": 1, "magnetic_order": "none"}, "notes_on_the_results": {"notes": ["By Löwdin's projections, Sb1's valence shell holds 1.59 s and 3.48 p electrons, of which the p orbital along the axis of Vzz holds 1.13 electrons, and the two across it 1.17 each on average; Sb2's valence shell holds 1.57 s and 3.46 p electrons, of which the p orbital along the axis of Vzz holds 1.12 electrons, and the two across it 1.17 each on average. These counts move charge from anions to cations, so they compare only between sites with like neighbours, and to about 0.03 electron. In our tests an imbalance of under 0.2 electron followed the gradient poorly. In a few test crystals an s electron was worth about −19 mm/s of shift, and a p electron +1."]}, "run_times": {"this_property": ["r²SCAN single point with electric field gradients (6 atoms, 3,072 k-points): 15 s on 16 vCPUs (AMD EPYC).", "r²SCAN single point with electric field gradients (6 atoms, 1,440 k-points): 38 s on 4 vCPUs (AMD EPYC).", "r²SCAN single point (6 atoms, 648 k-points): 26 s on 4 vCPUs (AMD EPYC).", "Together these used 8.3 vCPU-minutes."]}}